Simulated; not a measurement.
{"formula": "CaBi2O6", "space_group": "P-31m", "property": "surface energy and band edges", "of": {"face": "(0 0 0 1)", "termination": "half a plane of Ca, with 3 O at 1.36 Å beneath it as cut"}, "method": {"name": "r²SCAN on a slab, with HSE06 for the band edges that are marked so", "program": "dft", "known_error": "In our tests on ten faces, ionisation energies were on average 0.4 eV off in HSE06 and 0.8 in r²SCAN, and up to 1.1 and 1.7 too low (MgO), and seven faces' affinities 0.3 and 0.4 eV off on average, and up to 0.9 and 1.2; the surface energy is untested."}, "notes": ["The cut leaves half of one plane on each side, and a face that ends in a whole plane can have very different values.", "The cut breaks 11.3 Ca–O (2.41 Å) bonds per nm², for the two new faces together.", "The slab is bare and stoichiometric. A learned potential (PET-OMat) chose its cut and starting positions, from which r²SCAN relaxed it, with its middle held. A reconstruction may have been missed.", "The remaining notes are on the crystal's structure and ground state.", "The gap in r²SCAN is typically 20 to 30% too narrow, by our tests."], "caution": "The crystal's structure or ground state is in some doubt; see the notes after the results.", "values": {"surface_energy_J_per_m2": 0.72, "ionisation_energy_eV": 6.39, "electron_affinity_eV": 4.78, "ionisation_energy_hse06_eV": 7.27, "electron_affinity_hse06_eV": 4.64, "gap_at_face_eV": 1.61, "tensile_surface_stress_averaged_over_directions_N_per_m": -1.3, "outer_atoms_move_out_from_slab_middle_A": {"Ca": -0.59}}, "structure": {"cell": {"a": 5.534, "c": 5}, "sites": [["Ca", "1a", 0, 0, 0], ["Bi", "2d", "1/3", "2/3", 0.5], ["O", "6k", 0.36, 0, 0.2713]], "relaxed_in": "r²SCAN", "starting_structure": "a calculated one from the Open Quantum Materials Database", "slab": {"atoms": 90, "thickness_A": 25.0, "surface_cell": {"a": 5.53, "b": 9.58, "gamma": 90.0}}}, "ground_state": {"method": "r²SCAN", "program": "dft", "energy_above_hull_meV_per_atom": 28, "magnetic_order": "none"}, "notes_on_the_results": {"notes": ["The values leave out spin–orbit coupling, which takes the crystal's gap from 1.61 to 1.65 eV, and can move both band edges.", "The remaining notes are on the crystal's structure and ground state.", "Learned potentials relaxed some other structures of this formula and put them higher, and DFT didn't calculate them, so one may still be lower."]}, "run_times": {"this_property": ["The learned potential PET-OMat, first guess at the structure, which DFT may not use (9 atoms): 9 s on 4 vCPUs (AMD EPYC).", "The learned potential PET-OMat, screening and relaxations of candidate slabs, 3 runs (at most 128 atoms): from 44 s (1 face) to 7.4 min (12 faces) on 16 vCPUs, summing to 9.9 min.", "r²SCAN relaxation in a fixed cell (54 atoms, 6 k-points, cell with vacuum, 6 steps): 74 s on 4 vCPUs (Intel Xeon 6975P-C).", "r²SCAN relaxation in a fixed cell, 5 runs (cell with vacuum): from 19 s (27 atoms, 9 k-points, 6 steps) to 2.5 min (144 atoms, 6 k-points, 7 steps) on 16 vCPUs (AMD EPYC), summing to 5.3 min.", "r²SCAN single point, 5 runs: from 8 s (18 atoms, 60 k-points) to 79 s (18 atoms, 112 k-points) on 4 vCPUs, summing to 3.0 min.", "r²SCAN single point, 7 runs (cell with vacuum): from 10 s (27 atoms, 12 k-points) to 1.7 min (144 atoms, 8 k-points) on 16 vCPUs (AMD EPYC), summing to 4.9 min.", "r²SCAN single point with band energies, 3 runs (cell with vacuum): from 42 s (45 atoms, 12 k-points, bands at 29 k-points) to 4.5 min (144 atoms, 8 k-points, bands at 17 k-points) on 16 vCPUs (AMD EPYC), summing to 6.7 min.", "r²SCAN single point with band energies (9 atoms, 80 k-points, bands at 1 k-point): 3 s on 4 vCPUs (AMD EPYC).", "HSE06 single point with band energies (9 atoms, 80 k-points, bands at 1 k-point): 9 s on 16 vCPUs (AMD EPYC).", "HSE06 single point, 2 runs (6 k-points, cell with vacuum): 4.7 min (27 atoms) and 16 min (54 atoms) on 16 vCPUs (AMD EPYC).", "HSE06 single point (90 atoms, 6 k-points, cell with vacuum): 3.7 h on 32 vCPUs (AMD EPYC).", "Together these used 130 vCPU-hours.", "These runs were for 3 cuts of its faces together."]}}